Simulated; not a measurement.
{"formula": "Mg5Te4S", "space_group": "P3m1", "property": "second-order optical susceptibility", "method": {"name": "r²SCAN perturbation theory to third order, for the electrons at low frequency with the ions held, on the structure from r²SCAN+rVV10", "program": "The DFT code, with our own scripts for the figures over directions", "known_error": "In our tests on 17 crystals with gaps over 1.5 eV in r²SCAN, a main entry was typically 15% from the one measured with infrared light and at worst 3 times it, in NaNO₂, and small entries were far rougher."}, "notes": ["The response has local fields but no excitons, and keeps r²SCAN's own gap, which is about 2.2 eV on its k-mesh, though a mesh can miss the band edges.", "d is half of χ⁽²⁾, in Voigt's notation with x along a and z along c. Symmetry, and Kleinman's at low frequency, gives the entries that aren't listed, and all change sign in the inverted crystal.", "A powder's d is Kurtz and Perry's root mean square over orientations, which ignores phase matching. The largest d is a size, without its sign.", "Miller's ratio is the powder's d over the cube of the mean linear susceptibility.", "The values leave out spin–orbit coupling.", "The remaining notes are on the crystal's structure and ground state.", "The gap in r²SCAN+rVV10 is typically 20 to 30% too narrow, by our tests.", "With spin–orbit coupling a gap in r²SCAN+rVV10 is usually too narrow, so it needn't be nearer the real one than the gap without."], "values": {"powder_d_pm_per_V": 3.77, "largest_d_with_pump_and_harmonic_polarised_alike_pm_per_V": 5.79, "light_polarised_for_that_d": "along c", "d_pm_per_V": {"d33": -5.79, "d31": 3.74, "d22": -0.3}, "refractive_indices_for_light_polarised": {"across c": 2.183, "along c": 2.206}, "miller_ratio_pm_per_V": 0.069}, "structure": {"cell": {"a": 4.452, "c": 36.175}, "sites": [["Mg", "1a", 0, 0, 0], ["Mg", "1a", 0, 0, 0.1863], ["Mg", "1a", 0, 0, 0.3727], ["Mg", "1a", 0, 0, 0.5818], ["Mg", "1a", 0, 0, 0.791], ["Mg", "1b", "1/3", "2/3", 0.0814], ["Mg", "1b", "1/3", "2/3", 0.2677], ["Mg", "1b", "1/3", "2/3", 0.4772], ["Mg", "1b", "1/3", "2/3", 0.6864], ["Mg", "1b", "1/3", "2/3", 0.8956], ["Te", "1a", 0, 0, 0.1091], ["Te", "1a", 0, 0, 0.2955], ["Te", "1a", 0, 0, 0.5046], ["Te", "1a", 0, 0, 0.7137], ["Te", "1a", 0, 0, 0.9228], ["Te", "1b", "1/3", "2/3", 0.4], ["Te", "1b", "1/3", "2/3", 0.6092], ["Te", "1b", "1/3", "2/3", 0.8183], ["S", "1b", "1/3", "2/3", 0.0144], ["S", "1b", "1/3", "2/3", 0.2007]], "relaxed_in": "r²SCAN+rVV10", "starting_structure": "a calculated one from the Alexandria database"}, "ground_state": {"method": "r²SCAN+rVV10", "program": "dft", "energy_above_hull_meV_per_atom": 50, "magnetic_order": "none"}, "run_times": {"this_property": ["r²SCAN DFPT Raman tensors and χ⁽²⁾ with their ground state (20 atoms, 25 k-points, 200-point k-mesh for the density and further k-points of its own for the field's response): 15 min on 16 vCPUs (Intel Xeon)."]}}